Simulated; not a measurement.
{"formula": "AgMnSnTe3", "space_group": "P2_1/m", "property": "Bader charges", "method": {"name": "r²SCAN+rVV10, with Bader's analysis of the density", "program": "our DFT code", "known_error": "In our tests on over 100 crystals, our DFT code's and VASP's mean charges of an element differed by 0.01 e in the median, and by about 0.3 e at most, in perchlorates, where our DFT code's match a calculation with all the electrons."}, "notes": ["Sites are numbered by element in the order of the structure's list, and are given only where an element's atoms differ by 0.05 e or more.", "A Bader charge is not an oxidation state: in a salt it's usually smaller, and in an alloy it also counts how the atoms share the space.", "Our own script averages the atoms' charges, and gives any maximum of the density on a bond between two like atoms of a non-metal or metalloid to those atoms.", "Electrons between the atoms, as in an electride, count as an atom's unless the density has a maximum there.", "The values leave out spin–orbit coupling.", "The remaining notes are on the crystal's structure and ground state.", "A non-collinear magnetic order, of which none was calculated, may be lower.", "r²SCAN+rVV10 can give a metal moments that are too large, or that the real one lacks, and can choose the wrong order."], "structure": {"cell": {"a": 7.851, "b": 4.052, "c": 10.841, "beta": 107.08}, "sites": [["Ag", "2e", 0.0906, 0.25, 0.0993], ["Mn", "2e", 0.6993, 0.25, 0.632], ["Sn", "2e", 0.3103, 0.25, 0.8118], ["Te", "2e", 0.0604, 0.25, 0.3465], ["Te", "2e", 0.5444, 0.25, 0.3615], ["Te", "2e", 0.7033, 0.25, 0.9766]], "relaxed_in": "r²SCAN+rVV10", "starting_structure": "a calculated one from the Alexandria database"}, "values": {"mean_charges_e": {"Ag": 0.13, "Mn": 0.94, "Sn": 0.74, "Te": -0.6}, "charges_of_unlike_sites_e": {"Te1": -0.58, "Te2": -0.69, "Te3": -0.53}, "mean_basin_volumes_Å3": {"Ag": 20.9, "Mn": 14.2, "Sn": 25.1, "Te": 34.9}}, "ground_state": {"method": "r²SCAN+rVV10", "program": "our DFT code", "energy_above_hull_meV_per_atom": 87, "magnetic_order": "ferromagnetic"}, "run_times": {"this_property": ["Our DFT code, r²SCAN+rVV10 single point with Bader charges (12 atoms, 280 k-points, spin-polarised): 60 s on 16 vCPUs (AMD EPYC)."]}}